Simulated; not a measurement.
{"formula": "Pt5GaSn", "space_group": "P4/mmm", "property": "Bader charges", "method": {"name": "r²SCAN, with Bader's analysis of the density", "program": "our DFT code", "known_error": "In our tests on over 100 crystals, our DFT code's and VASP's mean charges of an element differed by 0.01 e in the median, and by about 0.3 e at most, in perchlorates, where our DFT code's match a calculation with all the electrons."}, "notes": ["A Bader charge is not an oxidation state: in a salt it's usually smaller, and in an alloy it also counts how the atoms share the space.", "Our own script averages the atoms' charges, and gives any maximum of the density on a bond between two like atoms of a non-metal or metalloid to those atoms.", "Electrons between the atoms, as in an electride, count as an atom's unless the density has a maximum there.", "The values leave out spin–orbit coupling."], "values": {"mean_charges_e": {"Pt": -0.43, "Ga": 0.88, "Sn": 1.29}, "mean_basin_volumes_Å3": {"Pt": 18.3, "Ga": 10.0, "Sn": 13.4}}, "structure": {"cell": {"a": 4.004, "c": 7.156}, "sites": [["Pt", "1a", 0, 0, 0], ["Pt", "4i", 0, 0.5, 0.2826], ["Ga", "1b", 0, 0, 0.5], ["Sn", "1c", 0.5, 0.5, 0]], "relaxed_in": "r²SCAN", "starting_structure": "a calculated one from the Alexandria database"}, "ground_state": {"method": "r²SCAN", "program": "our DFT code", "energy_above_hull_meV_per_atom": 50, "magnetic_order": "none"}, "run_times": {"this_property": ["Our DFT code, r²SCAN single point with Bader charges (7 atoms, 720 k-points): 29 s on 4 vCPUs (Intel Xeon)."]}}